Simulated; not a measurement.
{"formula": "CaPS4", "space_group": "P-1", "property": "large polarons", "method": {"name": "r²SCAN+rVV10, by Fröhlich's model and Feynman's solution of it, from the band masses, the Born charges and the vibrations at Γ, with the response to a field in r²SCAN", "program": "dft", "known_error": "In our tests on six simple semiconductors and halides, the electrons' coupling lay within 20% of the value that follows from measurements in five (listed by Devreese, arXiv:cond-mat/0004497) and was half of it in CuCl (whose measured phonon we took from memory), and holes, edges of d or f bands and compounds of Pb, Bi or Po weren't tested."}, "notes": ["Masses are in electron masses, at the polar phonons' energy from each band edge, and α is the Fröhlich coupling. The model leaves out short-range forces, which can trap a carrier whatever its α.", "Here k is in the reciprocal vectors of the cell that is given.", "The remaining notes are on the crystal's structure and ground state.", "The gap in r²SCAN+rVV10 is typically 20 to 30% too narrow, by our tests."], "caution": "The crystal's structure or ground state is in some doubt; see the notes after the results.", "values": {"electron_frohlich_coupling": 2.2, "electron_polaron_binding_meV": 79, "electron_polaron_mass_m_e": 2.7, "hole_frohlich_coupling": null, "hole_polaron_binding_meV": null, "hole_polaron_mass_m_e": null, "mean_longitudinal_polar_phonon_meV": 35}, "structure": {"cell": {"a": 6.355, "b": 6.76, "c": 7.559, "alpha": 95.67, "beta": 90.94, "gamma": 112.09}, "sites": [["Ca", "2i", 0.017, 0.2413, 0.3441], ["P", "2i", 0.1547, 0.824, 0.2344], ["S", "2i", 0.1424, 0.6367, 0.9807], ["S", "2i", 0.166, 0.2133, 0.7016], ["S", "2i", 0.2917, 0.6925, 0.4119], ["S", "2i", 0.3504, 0.1186, 0.1847]], "relaxed_in": "r²SCAN+rVV10", "starting_structure": "a calculated one from the Alexandria database"}, "ground_state": {"method": "r²SCAN+rVV10", "program": "dft", "energy_above_hull_meV_per_atom": 85, "magnetic_order": "none"}, "notes_on_the_results": {"notes": ["ε∞ is 4.39 and ε₀ is 6.73, and 1/ε∞ − 1/ε₀, as a mean over directions, is 0.0786. The longitudinal polar modes that screen most lie between 18 and 74 meV. One mean stands for them only roughly.", "Electrons, at the zone-boundary point k = (0.5, 0, 0): the conductivity mass is 1.4, and α uses ⟨√m⟩² = 1.8. Summed over the polar modes, α is 2.20, and with a mean phonon of 35 meV the length √(ħ/2mω) is 7.7 Å. The polaron is bound by 79.3 meV, and its mass is 2.7. With the band's anisotropy, the coupling is taken to add to the polaron's mass as α = 3.15 would in a round band. By direction and band, the masses run from about 0.68 to 13 or more, so one mass stands for them only roughly. Another valley at a point near k = (0.32, −0.34, 0.28), 0.06 eV further from the gap, is left out.", "Holes, at the zone-boundary point k = (0.5, 0, −0.5): the conductivity mass is 2.7, and α uses ⟨√m⟩² = 4.0. Summed over the polar modes, α is 3.32, and with a mean phonon of 35 meV the length √(ħ/2mω) is 5.2 Å. The polaron is bound by 122 meV, and its mass is 6.6. With the band's anisotropy, the coupling is taken to add to the polaron's mass as α = 3.92 would in a round band. By direction and band, the masses run from about 1.3 to 13 or more, so one mass stands for them only roughly. So heavy a carrier, with so short a length, may really be a small polaron, which this model doesn't describe. None of these numbers for the holes counts as a value, since in r²SCAN+rVV10 another valley at a point near k = (0.1, 0.26, −0.15), or a flat stretch of the band, lies within 0.05 eV of their edge, and the model leaves that out.", "The remaining notes are on the crystal's structure and ground state.", "The crystal's relaxation moved far from the starting structure."]}, "run_times": {"this_property": ["r²SCAN+rVV10 finite-difference Γ-point phonons with their ground state (12 atoms, 60 k-points): 2.8 min on 16 vCPUs (Intel Xeon).", "r²SCAN DFPT permittivity and Born charges with their ground state (12 atoms, 60 k-points, further k-points of its own for the field's response): 17 s on 16 vCPUs (AMD EPYC).", "r²SCAN+rVV10 single point with band energies, 6 runs (12 atoms, 40 k-points): from 8 s (bands at 23 k-points) to 18 s (bands at 189 k-points) on 16 vCPUs (Intel Xeon), summing to 71 s.", "Together these used 69 vCPU-minutes."]}}